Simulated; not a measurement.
{"formula": "Ba3CrO5", "space_group": "I4/mcm", "property": "magnetic ordering temperature, exchange couplings and magnons", "method": {"name": "r²SCAN+U (U = 1 eV on Cr) fit to collinear orders' energies, with a classical Monte Carlo", "program": "The DFT code and UppASD 6.0.2", "known_error": "On oxides and fluorides with a U it was mostly too low, and came within a quarter of the measured ordering temperature for 7 of 9 in our first test but only 1 of 11 in a second, where it gave 0.1 to 2 times the measured one, and it was far too high for a ferromagnetic iodide."}, "notes": ["The couplings are from the energies of collinear orders, with the relaxed crystal held. 12 runs were made, in cells of up to 36 atoms. The k-meshes have 15 to 32 points.", "The magnons are from linear spin-wave theory without anisotropy.", "The Curie–Weiss temperature is much rougher than an ordering temperature, and can have the wrong sign where couplings compete.", "A coupling's neighbours are the number of such pairs that an atom of its first site has, on average.", "With the same couplings, quantum spins S would have mean-field and Curie–Weiss temperatures (S + 1)/S times as large as these classical ones.", "With a U the couplings and magnons may still be too strong. Classical spins order too low, which can hide that in the temperature.", "The remaining notes are on the crystal's structure and ground state.", "In our tests on oxides, the gap in r²SCAN with a U missed measured ones by 0.5 eV on average, and was about as often too wide as too narrow.", "r²SCAN+U can choose the wrong magnetic order, or give one to a crystal that really has none."], "structure": {"cell": {"a": 7.285, "c": 11.722}, "sites": [["Ba", "4a", 0, 0, 0.25], ["Ba", "8h", 0.1799, 0.6799, 0], ["Cr", "4b", 0, 0.5, 0.25], ["O", "4c", 0, 0, 0], ["O", "16l", 0.1358, 0.6358, 0.3424]], "relaxed_in": "r²SCAN+U (U = 1 eV on Cr)", "starting_structure": "a calculated one from the Materials Project"}, "values": {"neel_temperature_K": 6.1, "mean_field_temperature_K": 7.8, "curie_weiss_temperature_K": -2.3, "model_keeps_the_order": true, "magnon_bandwidth_meV": 2.7, "fastest_magnon_speed_km_per_s": 1.2, "slowest_magnon_speed_km_per_s": 0.71, "mean_spins_with_what_they_induce_μB": {"Cr": 2.0}, "chief_couplings": [{"pair": "Cr–Cr", "distance_Å": 5.15, "neighbours": 4, "spins": "opposed", "J_meV": -0.13}, {"pair": "Cr–Cr", "distance_Å": 5.86, "neighbours": 2, "spins": "opposed", "J_meV": -0.38}, {"pair": "Cr–Cr", "distance_Å": 7.8, "neighbours": 8, "spins": "parallel", "J_meV": 0.09}, {"pair": "Cr–Cr", "distance_Å": 9.35, "neighbours": 8, "spins": "opposed", "J_meV": 0.0}]}, "ground_state": {"method": "r²SCAN+U", "program": "dft", "energy_above_hull_meV_per_atom": 0, "magnetic_order": "antiferromagnetic"}, "notes_on_the_results": {"notes": ["They are fitted to E = −Σ J e·e over pairs of unit vectors, so a positive J favours parallel spins. There are 5 couplings, out to 9.3 Å, which take in those of longer bonds. Of the couplings, 1 is too small to tell from none, and taken as none. The fit misses the energies by 0.01 meV per spin, where those energies span 1.5 meV per spin.", "All of one atom's couplings add up to: Cr +2.01 meV. In such a sum each counts as positive where it favours this order. In the model, parallel spins lie 1.3 meV per spin above this order, with the structure held.", "In the model this order is stable against every small turn, so no spiral, canting or other order lies lower."]}, "run_times": {"this_property": ["r²SCAN+U single point, 10 runs (spin-polarised): from 25 s to 2.0 min (both of those: 36 atoms, 16 k-points) on 4 vCPUs, summing to 9.2 min.", "r²SCAN+U single point, 2 runs (36 atoms, 15 k-points, spin-polarised): 18 to 22 s each on 16 vCPUs (AMD EPYC).", "UppASD, classical Heisenberg Monte Carlo temperature scan with the model's ground state and spin waves (2 spins and 22 couplings per cell, supercells of some thousands of spins): 20 s on 16 vCPUs (AMD EPYC).", "Together these used 53 vCPU-minutes."]}}